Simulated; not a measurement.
{"formula": "RbBa4Sb3O", "space_group": "I4/mcm", "property": "lattice thermal conductivity", "of": {"temperature_K": 600}, "method": {"name": "the phonons' Boltzmann equation with three-phonon, four-phonon and isotope scattering, and wave-like tunnelling between branches, on forces from r²SCAN+rVV10", "program": "The DFT code, phono3py 4.13 and FourPhonon 1.3, with our own scripts for the force constants", "known_error": "In our test of r²SCAN near 300 K on 7 crystals with such strongly damped phonons, it was typically a factor of 1.4 from the measured value, and mostly too low."}, "notes": ["The crystal is taken as perfectly ordered, and any mixing of its elements on one kind of site, as in a solid solution, would usually lower the conductivity, and greatly if their masses differ widely.", "The conductivity is a mean over directions, for the perfect lattice as it is at 0 K, whether or not that survives to this temperature.", "The force constants were fitted to the forces in 66 randomly displaced supercells, with Born charges found by perturbation theory with r²SCAN.", "The strongest bonds set the cubic forces' share, which says little of a loosely held atom.", "The carriers' medians are weighted by the heat that each mode carries, and that of the free path needn't be the product of the other two. These medians follow whichever modes still carry the heat, so more scattering can raise them.", "Branches are counted from the lowest at each wavevector.", "The phonons' mesh has 490 wavevectors, and a listed mode's share of the heat is that of all its equivalent wavevectors together. The modes nearest Γ also stand for the longer waves that the mesh misses, so their shares, and those of the lowest frequencies, depend on the mesh. The four-phonon rates are sampled at random, so the lifetime and share of a mode that is scattered mostly that way can be far off.", "Tunnelling between branches is in the conductivity, and is left out of the shares of the heat and of the medians.", "An element's sites are numbered in the order in which the structure lists them.", "Wavevectors q are in the reciprocal axes of the conventional cell.", "The values leave out spin–orbit coupling.", "The remaining notes are on the crystal's structure and ground state.", "Without spin–orbit coupling, a narrow gap in r²SCAN+rVV10 of a compound of Sb, Te, Hg or Tl can be too wide as well as too narrow."], "caution": "Some of these results are doubtful; see the notes after them.", "values": {"conductivity_W_per_m_K": 0.59, "conductivity_by_axis_W_per_m_K": {"a": 0.55, "b": 0.55, "c": 0.67}, "isotopically_pure_conductivity_W_per_m_K": 0.59, "conductivity_in_100_nm_grains_W_per_m_K": 0.51, "conductivity_by_axis_within_one_100_nm_grain_W_per_m_K": {"a": 0.48, "b": 0.48, "c": 0.57}, "frequency_below_which_heat_is_carried_in_100_nm_grains_cm-1": {"50%": 34, "90%": 110}, "percent_of_heat_by_the_lowest_three_branches_in_100_nm_grains": 57, "lattice_thermal_diffusivity_mm2_per_s": 0.52, "isochoric_heat_capacity_MJ_per_m3_K": 1.12, "heat_carriers": {"median_free_path_nm": 9.2, "median_speed_km_per_s": 1.7, "median_lifetime_ps": 5.6, "percent_of_heat_capacity_that_carries_half_the_heat": 1.0}, "frequency_below_which_heat_is_carried_cm-1": {"50%": 29, "90%": 103}, "percent_of_heat_by_frequency_cm-1": {"0 to 20": 29, "20 to 40": 35, "40 to 60": 11, "60 to 80": 9, "80 to 100": 5, "100 to 120": 5, "120 to 140": 1, "over 140": 5}, "percent_of_heat_by_branch": {"1": 19, "2": 22, "3": 22, "4": 2, "5": 1, "6": 1, "7 to 54": 33}, "modes_that_carry_the_most_heat": [{"branch": 3, "at": "q = (1/7, 0, 1/5)", "equivalent_wavevectors": 8, "frequency_cm-1": 22, "speed_km_per_s": 3.1, "lifetime_ps": 11, "percent_of_heat": 3.9}, {"branch": 3, "at": "q = (1/7, 0, 0)", "equivalent_wavevectors": 4, "frequency_cm-1": 18, "speed_km_per_s": 3.2, "lifetime_ps": 14, "percent_of_heat": 3.4}, {"branch": 3, "at": "q = (0, 0, 1/5)", "equivalent_wavevectors": 2, "frequency_cm-1": 13, "speed_km_per_s": 3.1, "lifetime_ps": 44, "percent_of_heat": 3.3}, {"branch": 2, "at": "q = (1/7, 0, 0)", "equivalent_wavevectors": 4, "frequency_cm-1": 10, "speed_km_per_s": 1.9, "lifetime_ps": 35, "percent_of_heat": 2.9}, {"branch": 2, "at": "q = (1/7, 0, 1/5)", "equivalent_wavevectors": 8, "frequency_cm-1": 13, "speed_km_per_s": 1.8, "lifetime_ps": 23, "percent_of_heat": 2.8}, {"branch": 3, "at": "q = (1/7, 1/7, 1/5)", "equivalent_wavevectors": 8, "frequency_cm-1": 26, "speed_km_per_s": 2.9, "lifetime_ps": 8.8, "percent_of_heat": 2.5}, {"branch": 1, "at": "q = (1/7, 0, 1/5)", "equivalent_wavevectors": 8, "frequency_cm-1": 12, "speed_km_per_s": 1.8, "lifetime_ps": 20, "percent_of_heat": 2.2}, {"branch": 3, "at": "q = (1/7, 0, 2/5)", "equivalent_wavevectors": 8, "frequency_cm-1": 30, "speed_km_per_s": 2.9, "lifetime_ps": 9.0, "percent_of_heat": 2.1}], "heat_capacity_weighted_anharmonic_linewidth_percent_of_frequency": 4.4, "that_linewidth_without_four_phonon_scattering_percent": 2.7, "cubic_forces_at_classical_thermal_displacements_percent_of_harmonic": 30, "four_phonon_percent_of_heat_carrying_phonons_scattering": 19, "tunnelling_percent_of_conductivity": 23}, "structure": {"cell": {"a": 8.954, "c": 16.461}, "sites": [["Rb", "4c", 0, 0, 0], ["Ba", "16l", 0.1577, 0.6577, 0.1549], ["Sb", "4a", 0, 0, 0.25], ["Sb", "8h", 0.3863, 0.8863, 0], ["O", "4b", 0, 0.5, 0.25]], "relaxed_in": "r²SCAN+rVV10", "starting_structure": "a calculated one from the Materials Project"}, "ground_state": {"method": "r²SCAN+rVV10", "program": "dft", "energy_above_hull_meV_per_atom": 0, "magnetic_order": "none"}, "notes_on_the_results": {"notes": ["The conductivity would be 48% higher without four-phonon scattering, and unchanged in the relaxation-time approximation. The rise without four-phonon scattering is more than those collisions' share suggests, partly since it rests on modes with little other scattering, which are sampled coarsely.", "Our own correction for the longest sound waves, which phono3py's mesh samples poorly, gives 9% of the conductivity.", "The grains' walls are taken to scatter every phonon. The conductivity in grains includes 0.13 W/(m K) of tunnelling, which was calculated again with the walls' scattering added to the modes' widths. The values by axis within one grain include tunnelling.", "Tunnelling isn't calculated again for the mean values without four-phonon scattering and with one isotope of each element, but is held at 0.13 W/(m K).", "By the fitted force constants, the lowest optical mode at Γ is 42 cm⁻¹, moving the atoms mostly along c, with 90% of its kinetic energy on Rb; and the lowest mode of the waves that double the cell, at the zone-boundary point q = (0, 0, 1), is 34 cm⁻¹, moving the atoms mostly perpendicular to c, with 76% of its kinetic energy on Ba and 21% on Sb (18% on Sb1). Under 40 cm⁻¹ the fit can be off by tens of cm⁻¹, and can hide a weak instability. A mode can be low because its atoms are heavy, so these shares needn't show which atom is held most loosely.", "At 600 K its phonons are strongly damped. Heat then also shifts their frequencies, which is left out, and can change the value by a third or more.", "A separate calculation of its harmonic spectrum, by frozen waves, found no imaginary mode at its own wavevectors."]}, "run_times": {"this_property": ["Drawing of randomly displaced supercells: 2 s on 4 vCPUs (AMD EPYC).", "r²SCAN+rVV10 single point, 70 runs: from 6 s (54 atoms, 2 k-points) to 2.0 min (90 atoms, 12 k-points) on 16 vCPUs (AMD EPYC), summing to 29 min.", "r²SCAN DFPT permittivity and Born charges with their ground state (18 atoms, 32 k-points, further k-points of its own for the field's response): 28 s on 16 vCPUs (AMD EPYC).", "phono3py and FourPhonon, phonon Boltzmann transport with three-phonon scattering and randomly sampled four-phonon processes, after a fit of force constants to given forces (18 atoms, 490 three-phonon q-points): 14 min on 16 vCPUs (AMD EPYC).", "Together these used 12 vCPU-hours."]}}